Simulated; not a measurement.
{"formula": "MgHfPt4Zn2", "space_group": "P4/mmm", "property": "electric field gradients and quadrupole couplings", "method": {"name": "r²SCAN", "program": "dft", "known_error": "These runs use's own PAW data, which differ from the ground state's."}, "notes": ["The gradients are for atoms at rest. Vzz is the tensor's principal value of largest size. A coupling is the size of eQVzz/h, for the isotope's tabulated quadrupole moment Q (Stone, IAEA, INDC(NDS)-0833, 2021). A site's number counts its element's sites in the structure's order.", "Spin–orbit coupling is left out, which can move the gradients at and beside Hf and Pt. In our tests it moved some heavy elements' by next to nothing, and Bi's in Bi₂Se₃ by over half.", "We haven't compared a gradient at Pt with measurement, so the known error doesn't cover it."], "caution": "Some of these results are doubtful; see the notes after them.", "values": {"sites": {"Mg": {"Vzz_1e21_V_per_m2": 0.43, "asymmetry": 0.0, "isotope": "25Mg", "quadrupole_coupling_size_MHz": 2.08, "highest_NQR_line_MHz": 0.623}, "Hf": {"Vzz_1e21_V_per_m2": 3.2, "asymmetry": 0.0, "isotope": "177Hf", "quadrupole_coupling_size_MHz": 260, "highest_NQR_line_MHz": 55.8}, "Pt": {"Vzz_1e21_V_per_m2": -15.2, "asymmetry": 0.47, "Vzz_axis": "along c (towards a neighbouring Pt)"}, "Zn1": {"Vzz_1e21_V_per_m2": 2.03, "asymmetry": 0.0, "isotope": "67Zn", "quadrupole_coupling_size_MHz": 5.98, "highest_NQR_line_MHz": 1.79}, "Zn2": {"Vzz_1e21_V_per_m2": 1.44, "asymmetry": 0.0, "isotope": "67Zn", "quadrupole_coupling_size_MHz": 4.25, "highest_NQR_line_MHz": 1.27}}}, "structure": {"cell": {"a": 4.634, "c": 5.796}, "sites": [["Mg", "1a", 0, 0, 0], ["Hf", "1d", 0.5, 0.5, 0.5], ["Pt", "4i", 0, 0.5, 0.2445], ["Zn", "1b", 0, 0, 0.5], ["Zn", "1c", 0.5, 0.5, 0]], "relaxed_in": "r²SCAN", "starting_structure": "a calculated one from the Open Quantum Materials Database"}, "ground_state": {"method": "r²SCAN", "program": "dft", "energy_above_hull_meV_per_atom": 25, "magnetic_order": "none"}, "notes_on_the_results": {"notes": ["By Löwdin's projections in the DFT code, Pt's d orbitals hold 9.20 electrons, and dxy + dx²−y² − (dxz + dyz)/2 − dz² is +0.09, with z along the axis of Vzz. These counts move charge from anions to cations, so they compare only between sites with like neighbours, and to about 0.03 electron. A positive imbalance makes Vzz more positive, but uneven p orbitals, which aren't counted, often outweigh it.", "The gradient at Pt is what is left of large parts that cancel.", "At Mg, Hf, Zn1 and Zn2, a coarser mesh of k-points may change the gradient by up to a quarter, or by 0.04 × 10²¹ V/m² where it is small."]}, "run_times": {"this_property": ["r²SCAN single point with electric field gradients (8 atoms, 3,150 k-points): 1.7 min on 4 vCPUs (Intel Xeon).", "r²SCAN single point with electric field gradients on a coarser k-mesh as a check (8 atoms, 1,536 k-points): 21 s on 4 vCPUs (Intel Xeon).", "r²SCAN single point (8 atoms, 720 k-points): 30 s on 4 vCPUs (AMD EPYC).", "Together these used 10 vCPU-minutes."]}}